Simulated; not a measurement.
{"material": "amorphous Hf₆₂Ti₃₈ oxide", "nominal_atomic_percent": {"Hf": 20.67, "O": 66.67, "Ti": 12.67}, "how_its_cells_were_made": "The learned potential PET-MAD-S 1.6 cooled 6 melts of about 102 atoms (starting temperature 4000 to 4500 K) at 87 to 98 K/ps, with its pressure corrected to DFT's, to 45% of their starting temperature, and then to 300 K in a few ps. VASP, in r²SCAN+rVV10 without spin, then relaxed each glass's atoms and volume at 0 K. Springs kept the hot anions from pairing. So fast a quench leaves more disorder than a real glass has, and the composition may really crystallise or unmix.", "cells": 6, "density": {"method": "The volume that VASP's r²SCAN+rVV10 gave after the learned potential's quench.", "known_error": "It was 4% from the measured density (root mean square) in 45 oxide glasses and dense films.", "g_per_cm3": 7.41}, "thermal_conductivity": {"method": "Calculated by the harmonic theory of Allen and Feldman, in r²SCAN+rVV10 without spin, by our plane-wave PAW DFT code. That relaxed each cell's atoms again at its volume, to 0.003 eV/Å, and found its force constants by perturbation theory, at 500 eV and Γ. They were interpolated to 4×4×4 wavevectors, with the long-ranged forces of the Born charges. A mode's diffusivity sums its couplings to the others by the heat flux, and we gave that sum's delta function a Gaussian's standard deviation of 1.1 to 1.2 meV, which is four spacings of the lower half of the modes. The modes have Bose–Einstein statistics, and the structure is frozen at every temperature. Anharmonicity, the long free paths of sound waves, any electrons' heat and a film's interfaces are left out.", "known_error": "It usually reads low, and it failed its check on films. For about 55 bulk oxide glasses at room temperature, it gave a median 0.8 of the measured value, and 0.65 to 1.1 for eight in ten. About a quarter of those were measured as diffusivities, which we multiplied by our own heat capacities. For 19 oxide and nitride films the median was 0.8 too, but that range was 0.5 to 1.6, and it predicted the changes between one laboratory's films no better than assuming none. In–Zn and In–Ga–Zn oxides read 0.45 to 0.75, and no oxide of Hf or Zr could be checked. Other temperatures are nearly unchecked, and the cold values can be much lower still, as Si₃N₄'s was at 100 K.", "numerical_tests": "In tests on three to fourteen oxide cells each, other k-points, a higher cutoff or HSE06 moved the value at 300 K by under 2%. Twice the atoms moved Al₂O₃'s by 2%, and SiO₂'s by −1 ± 8%. VASP's force constants, with our own sum, agreed within 3% in two cells.", "cautions": ["Some of these results are doubtful; see the notes after them."], "at_300_k_w_per_m_k": 0.858, "its_standard_error_over_the_cells": 0.01, "by_cell_at_300_k_w_per_m_k": {"1": 0.845, "2": 0.872, "3": 0.886, "4": 0.795, "5": 0.869, "6": 0.882}, "thermal_diffusivity_at_300_k_mm2_per_s": 0.335, "by_temperature_w_per_m_k": {"100 K": 0.387, "150 K": 0.556, "200 K": 0.688, "250 K": 0.786, "300 K": 0.858, "400 K": 0.95, "500 K": 1.0, "600 K": 1.03}, "notes_on_the_results": {"cautions": ["In cell 6, some interpolated modes away from Γ are imaginary, and are left out.", "In cell 6, halving or doubling the Gaussian changes the value at 100 K by 11%."]}}, "minimum_thermal_conductivity": {"method": "Cahill and Pohl's formula, for comparison, with the speeds of sound from Voigt's averages of VASP's r²SCAN+rVV10 elastic constants. For those a learned potential proposed how the ions follow a strain.", "known_error": "For about 75 oxides and nitrides, the value at 300 K was a median 1.0 times the measured one, and 0.7 to 1.6 for eight in ten. Such cells' Young's moduli average about a fifth under the measured ones, so the speeds are probably a tenth low.", "longitudinal_and_transverse_speeds_km_per_s": [5.21, 2.73], "at_300_k_w_per_m_k": 1.0, "at_high_temperature_w_per_m_k": 1.1}, "thermodynamics": {"method": "Our harmonic sums over the same r²SCAN+rVV10 modes of our DFT code, at constant volume.", "known_error": "They weren't checked against measurements. They leave out anharmonicity, expansion, the glass transition and the configurational entropy.", "heat_capacity_j_per_g_k": {"100 K": 0.137, "150 K": 0.21, "200 K": 0.269, "250 K": 0.313, "300 K": 0.346, "400 K": 0.388, "500 K": 0.412, "600 K": 0.426}, "vibrational_entropy_at_300_k_j_per_k_and_mole_of_atoms": 19.0, "zero_point_energy_mev_per_atom": 70.7}, "vibrations": {"method": "Our sums over the same harmonic r²SCAN+rVV10 modes and Allen–Feldman diffusivities of our DFT code, with the cells pooled. A participation ratio is 1 where all atoms share a mode's energy equally.", "known_error": "They weren't checked against measurements. In four cells of various glasses, VASP's wavenumbers agreed within about 5 cm⁻¹ (root mean square). So small a cell describes the lowest band poorly, and overstates a localised mode's participation ratio.", "columns": ["per cent of the modes", "their mean diffusivity in mm²/s", "per cent of the conductivity at 300 K", "their mean participation ratio at Γ", "per cent of the infrared intensity at Γ, by the Born charges of every cell"], "by_wavenumber_per_cm": {"0 to 50": [1.4, 0.955, 5.3, 0.18, 0.2], "50 to 100": [7.1, 0.463, 13.0, 0.2, 0.6], "100 to 150": [8.8, 0.354, 12.2, 0.24, 1.6], "150 to 200": [8.2, 0.324, 10.1, 0.35, 2.9], "200 to 250": [8.0, 0.293, 8.5, 0.41, 5.9], "250 to 300": [7.8, 0.297, 8.1, 0.4, 8.5], "300 to 350": [7.8, 0.305, 7.8, 0.38, 12.9], "350 to 400": [7.4, 0.312, 7.2, 0.38, 11.7], "400 to 450": [7.0, 0.309, 6.2, 0.37, 11.0], "450 to 500": [6.8, 0.301, 5.4, 0.36, 9.1], "500 to 550": [6.6, 0.284, 4.5, 0.31, 8.9], "550 to 600": [5.5, 0.287, 3.5, 0.29, 8.0], "600 to 650": [4.2, 0.303, 2.6, 0.28, 6.4], "650 to 700": [3.2, 0.328, 1.9, 0.28, 3.7], "700 to 750": [3.2, 0.334, 1.7, 0.28, 2.7], "750 to 800": [3.0, 0.28, 1.2, 0.22, 2.0], "800 to 850": [2.3, 0.21, 0.6, 0.16, 1.8], "850 to 900": [1.2, 0.182, 0.2, 0.07, 1.3], "900 to 950": [0.6, 0.091, 0.0, 0.04, 0.9]}}, "dielectric_response": {"method": "Perturbation theory in r²SCAN+rVV10 by our DFT code, on a shifted 2×2×2 mesh, with the ions' part from the harmonic modes at Γ. One soft mode can dominate that part in a cell, so these are medians over every cell.", "known_error": "These weren't themselves checked against measurements. In 356 oxide cells both constants were a median 2% above those of a method in VASP, whose static constant erred by about 25% against measured oxides. That one was 1.6 to 1.8 times too high for five of nine films with much La or Zr, and only 0.4 to 0.6 of the four highest measured constants, those of Nb₂O₅, SrTa₂O₆, LaLuO₃ and a bismuth borate.", "electronic_dielectric_constant": 4.72, "static_dielectric_constant": 22.1, "mean_born_charges_e": {"Hf": 5.17, "O": -2.53, "Ti": 4.87}}, "run_times": ["r²SCAN+rVV10 relaxation, perturbation theory with a field and Allen–Feldman sums in our DFT code, 6 runs (99 to 102 atoms): 834 to 1,398 s each on 16 vCPUs (AMD EPYC)."]}